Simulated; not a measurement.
{"series": "A molecule breaks one of a surface atom's bonds (the etchant: X₂; the proton's relay: none; the surface: Ge(100)-(2×1), with one H on each dimer atom; the site: 1; the bond: to *GeH (a dimer bond); the atom's end groups: X; the atom's bonds to the solid: 3)", "what_changes": "the halogen X", "about": "These values are gathered from the members' own records, and the series may have further members that aren't given here. A pair of members is compared in the methods that have both. The methods disagree on it if two put it in opposite orders, each by more than any stated margin, and it's otherwise too close to tell if one is within that margin. Signs are counted likewise. A percentage is null where the mean size is within the margin. Agreement between methods doesn't show that they're right.", "quantities": [{"quantity": "the reaction energy, in eV", "methods_and_checks": [{"for": ["F", "Br"], "about": "Plane-wave PAW DFT on slabs in VASP 6.6.1, with no zero-point terms. A learned potential proposed the structures, r²SCAN+rVV10 converged them, and any other method is a single point on those. Where 17 saddles from the same search were set against experiments, mostly for small molecules on silicon and metals, r²SCAN+rVV10's energy from the gas was off by 0.38 eV on average (70% of their mean size), and too low in 16. Against seven measured activation energies of eliminations from silanes, halodisilanes and germanes in the gas, r²SCAN+rVV10 with zero-point terms was off by 0.18 eV on average (8%), and missed our mark on the changes between like reactions (0.28 eV off, or about 100% of their mean size). On those molecules ωB97M-V (7%) and CCSD(T) (5%) met our marks. The highest step of one atom's removal didn't predict the measured activation energies of eight whole etches of Si and SiO₂, and missed our mark. Three of those, all by halogens or their atoms, had a stage for which no path to a stable product was found, and the other five were off by 0.8 eV on average (about 80%). These checks, and any counts of repeated searches, are from calculations in our DFT code, another code. The quickest 26 of 28 steps that were searched afresh in both codes had the same sort of outcome, though in one a search found only a part of the path. Their r²SCAN+rVV10 barriers and other energies differed by a mean 0.018 eV (under 2%), and by at most 0.05 eV but for two reaction energies (0.13 and 0.28 eV), whose searches probably found different products. The other 2 weren't compared. RPBE has no dispersion term, so can put a state that dispersion binds, as it does a large adsorbed molecule, far too high. The methods' agreement is therefore also counted without it."}, {"for": ["I"], "about": "Plane-wave PAW DFT on slabs in VASP 6.6.1, with no zero-point terms. A learned potential proposed the structures, r²SCAN+rVV10 converged them, and any other method is a single point on those. Where 17 saddles from the same search were set against experiments, mostly for small molecules on silicon and metals, r²SCAN+rVV10's energy from the gas was off by 0.38 eV on average (70% of their mean size), and too low in 16. Against seven measured activation energies of eliminations from silanes, halodisilanes and germanes in the gas, r²SCAN+rVV10 with zero-point terms was off by 0.18 eV on average (8%), and missed our mark on the changes between like reactions (0.28 eV off, or about 100% of their mean size). On those molecules ωB97M-V (7%) and CCSD(T) (5%) met our marks. The highest step of one atom's removal didn't predict the measured activation energies of eight whole etches of Si and SiO₂, and missed our mark. Three of those, all by halogens or their atoms, had a stage for which no path to a stable product was found, and the other five were off by 0.8 eV on average (about 80%). These checks, and any counts of repeated searches, are from calculations in our DFT code, another code. The quickest 26 of 28 steps that were searched afresh in both codes had the same sort of outcome, though in one a search found only a part of the path. Their r²SCAN+rVV10 barriers and other energies differed by a mean 0.018 eV (under 2%), and by at most 0.05 eV but for two reaction energies (0.13 and 0.28 eV), whose searches probably found different products. The other 2 weren't compared. RPBE has no dispersion term, so can put a state that dispersion binds, as it does a large adsorbed molecule, far too high. The methods' agreement is therefore also counted without it. A value “on a cluster” is a hybrid's on the slab, corrected to the named method on a cluster that is cut from it, and so isn't independent of that hybrid's."}], "members": [{"member": "F", "note": "Its own record lists a doubt. A search for the etchant's first reaction there has a record of its own.", "r²SCAN+rVV10": -6.67, "HSE06-D3(BJ)": -6.44, "rev-vdW-DF2": -6.29, "RPBE": -5.65}, {"member": "Br", "note": "Its own record lists a doubt. A search for the etchant's first reaction there has a record of its own.", "r²SCAN+rVV10": -2.25, "HSE06-D3(BJ)": -2.36, "rev-vdW-DF2": -2.09, "RPBE": -1.1}, {"member": "I", "note": "Its own record lists a doubt.", "r²SCAN+rVV10": -1.13, "HSE06-D3(BJ)": -1.46, "rev-vdW-DF2": -1.11, "RPBE": 0.08, "ωB97M-V on a cluster": -1.35}], "agreement": {"margin": 0.03, "all methods but RPBE and ωB97M-V on a cluster": {"on_each_member's_sign": {"agree": 3, "disagree": 0}, "on_each_pair's_order": {"agree": 3, "disagree": 0}}, "all methods": {"on_each_member's_sign": {"agree": 2, "disagree": 1}, "on_each_pair's_order": {"agree": 3, "disagree": 0}}, "HSE06-D3(BJ) against r²SCAN+rVV10": {"on_each_member's_sign": {"agree": 3, "disagree": 0}, "on_each_pair's_order": {"agree": 3, "disagree": 0}, "mean_difference": -0.07, "mean_absolute_difference_as_percent_of_the_mean_size": 6.7, "mean_absolute_difference_in_changes_between_members_as_percent_of_their_mean_size": 10.1}, "rev-vdW-DF2 against r²SCAN+rVV10": {"on_each_member's_sign": {"agree": 3, "disagree": 0}, "on_each_pair's_order": {"agree": 3, "disagree": 0}, "mean_difference": 0.187, "mean_absolute_difference_as_percent_of_the_mean_size": 5.6, "mean_absolute_difference_in_changes_between_members_as_percent_of_their_mean_size": 6.5}, "RPBE against r²SCAN+rVV10": {"on_each_member's_sign": {"agree": 2, "disagree": 1}, "on_each_pair's_order": {"agree": 3, "disagree": 0}, "mean_difference": 1.13, "mean_absolute_difference_as_percent_of_the_mean_size": 33.6, "mean_absolute_difference_in_changes_between_members_as_percent_of_their_mean_size": 3.4}}}, {"quantity": "the adsorption energy, in eV", "methods_and_checks": [{"for": ["Br"], "about": "Plane-wave PAW DFT on slabs in VASP 6.6.1, with no zero-point terms. A learned potential proposed the structures, r²SCAN+rVV10 converged them, and any other method is a single point on those. Where 17 saddles from the same search were set against experiments, mostly for small molecules on silicon and metals, r²SCAN+rVV10's energy from the gas was off by 0.38 eV on average (70% of their mean size), and too low in 16. Against seven measured activation energies of eliminations from silanes, halodisilanes and germanes in the gas, r²SCAN+rVV10 with zero-point terms was off by 0.18 eV on average (8%), and missed our mark on the changes between like reactions (0.28 eV off, or about 100% of their mean size). On those molecules ωB97M-V (7%) and CCSD(T) (5%) met our marks. The highest step of one atom's removal didn't predict the measured activation energies of eight whole etches of Si and SiO₂, and missed our mark. Three of those, all by halogens or their atoms, had a stage for which no path to a stable product was found, and the other five were off by 0.8 eV on average (about 80%). These checks, and any counts of repeated searches, are from calculations in our DFT code, another code. The quickest 26 of 28 steps that were searched afresh in both codes had the same sort of outcome, though in one a search found only a part of the path. Their r²SCAN+rVV10 barriers and other energies differed by a mean 0.018 eV (under 2%), and by at most 0.05 eV but for two reaction energies (0.13 and 0.28 eV), whose searches probably found different products. The other 2 weren't compared. RPBE has no dispersion term, so can put a state that dispersion binds, as it does a large adsorbed molecule, far too high. The methods' agreement is therefore also counted without it."}, {"for": ["I"], "about": "Plane-wave PAW DFT on slabs in VASP 6.6.1, with no zero-point terms. A learned potential proposed the structures, r²SCAN+rVV10 converged them, and any other method is a single point on those. Where 17 saddles from the same search were set against experiments, mostly for small molecules on silicon and metals, r²SCAN+rVV10's energy from the gas was off by 0.38 eV on average (70% of their mean size), and too low in 16. Against seven measured activation energies of eliminations from silanes, halodisilanes and germanes in the gas, r²SCAN+rVV10 with zero-point terms was off by 0.18 eV on average (8%), and missed our mark on the changes between like reactions (0.28 eV off, or about 100% of their mean size). On those molecules ωB97M-V (7%) and CCSD(T) (5%) met our marks. The highest step of one atom's removal didn't predict the measured activation energies of eight whole etches of Si and SiO₂, and missed our mark. Three of those, all by halogens or their atoms, had a stage for which no path to a stable product was found, and the other five were off by 0.8 eV on average (about 80%). These checks, and any counts of repeated searches, are from calculations in our DFT code, another code. The quickest 26 of 28 steps that were searched afresh in both codes had the same sort of outcome, though in one a search found only a part of the path. Their r²SCAN+rVV10 barriers and other energies differed by a mean 0.018 eV (under 2%), and by at most 0.05 eV but for two reaction energies (0.13 and 0.28 eV), whose searches probably found different products. The other 2 weren't compared. RPBE has no dispersion term, so can put a state that dispersion binds, as it does a large adsorbed molecule, far too high. The methods' agreement is therefore also counted without it. A value “on a cluster” is a hybrid's on the slab, corrected to the named method on a cluster that is cut from it, and so isn't independent of that hybrid's."}], "members": [{"member": "Br", "note": "Its own record lists a doubt. A search for the etchant's first reaction there has a record of its own.", "r²SCAN+rVV10": -0.43, "HSE06-D3(BJ)": -0.49, "rev-vdW-DF2": -0.5, "RPBE": 0.03}, {"member": "I", "note": "Its own record lists a doubt.", "r²SCAN+rVV10": -0.5, "HSE06-D3(BJ)": -0.61, "rev-vdW-DF2": -0.56, "RPBE": -0.08, "ωB97M-V on a cluster": -0.42}], "agreement": {"margin": 0.03, "all methods but RPBE and ωB97M-V on a cluster": {"on_each_member's_sign": {"agree": 2, "disagree": 0}, "on_each_pair's_order": {"agree": 1, "disagree": 0}}, "all methods": {"on_each_member's_sign": {"agree": 1, "disagree": 0, "too_close_to_tell": 1}, "on_each_pair's_order": {"agree": 1, "disagree": 0}}, "HSE06-D3(BJ) against r²SCAN+rVV10": {"on_each_member's_sign": {"agree": 2, "disagree": 0}, "on_each_pair's_order": {"agree": 1, "disagree": 0}, "mean_difference": -0.085, "mean_absolute_difference_as_percent_of_the_mean_size": 18.3, "mean_absolute_difference_in_changes_between_members_as_percent_of_their_mean_size": 71.4}, "rev-vdW-DF2 against r²SCAN+rVV10": {"on_each_member's_sign": {"agree": 2, "disagree": 0}, "on_each_pair's_order": {"agree": 1, "disagree": 0}, "mean_difference": -0.065, "mean_absolute_difference_as_percent_of_the_mean_size": 14.0, "mean_absolute_difference_in_changes_between_members_as_percent_of_their_mean_size": 14.3}, "RPBE against r²SCAN+rVV10": {"on_each_member's_sign": {"agree": 1, "disagree": 0, "too_close_to_tell": 1}, "on_each_pair's_order": {"agree": 1, "disagree": 0}, "mean_difference": 0.44, "mean_absolute_difference_as_percent_of_the_mean_size": 94.6, "mean_absolute_difference_in_changes_between_members_as_percent_of_their_mean_size": 57.1}}}]}